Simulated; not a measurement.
{"formula": "La6MgAg5", "space_group": "Immm", "property": "electric field gradients and quadrupole couplings", "method": {"name": "r²SCAN", "program": "dft", "known_error": "In our tests on 74 crystals, 83 quadrupole couplings of various elements lay typically 10% from the measured ones, and within 25% four times in five, though small ones can be far off."}, "notes": ["The gradients are for atoms at rest. Vzz is the tensor's principal value of largest size. A coupling is the size of eQVzz/h, for the isotope's tabulated quadrupole moment Q (Stone, IAEA, INDC(NDS)-0833, 2021). A site's number counts its element's sites in the structure's order."], "caution": "Some of these results are doubtful; see the notes after them.", "values": {"sites": {"La1": {"Vzz_1e21_V_per_m2": 2.22, "asymmetry": 0.91, "Vzz_axis": "along b", "isotope": "139La", "quadrupole_coupling_size_MHz": 11.1, "highest_NQR_line_MHz": 2.16}, "La2": {"Vzz_1e21_V_per_m2": -1.78, "asymmetry": 0.49, "Vzz_axis": "at 43° to its shortest bond (to Ag)", "isotope": "139La", "quadrupole_coupling_size_MHz": 8.88, "highest_NQR_line_MHz": 1.85}, "Mg": {"Vzz_1e21_V_per_m2": -0.32, "asymmetry": 0.25, "isotope": "25Mg", "quadrupole_coupling_size_MHz": 1.56, "highest_NQR_line_MHz": 0.461}, "Ag1": {"Vzz_1e21_V_per_m2": 3.92, "asymmetry": 0.47}, "Ag2": {"Vzz_1e21_V_per_m2": -3.32, "asymmetry": 0.8}, "Ag3": {"Vzz_1e21_V_per_m2": 1.49, "asymmetry": 0.5}}}, "structure": {"cell": {"a": 5.388, "b": 7.74, "c": 16.262}, "sites": [["La", "4g", 0, 0.2657, 0], ["La", "8l", 0, 0.2453, 0.3273], ["Mg", "2b", 0, 0.5, 0.5], ["Ag", "2c", 0.5, 0.5, 0], ["Ag", "4i", 0, 0, 0.1494], ["Ag", "4j", 0.5, 0, 0.3332]], "relaxed_in": "r²SCAN", "starting_structure": "a calculated one from the Alexandria database"}, "ground_state": {"method": "r²SCAN", "program": "dft", "energy_above_hull_meV_per_atom": 18, "magnetic_order": "none"}, "notes_on_the_results": {"notes": ["At La2, a coarser mesh of k-points changes the gradient by 6%.", "At Mg, Ag1, Ag2 and Ag3, a coarser mesh of k-points may change the gradient by up to a quarter, or by 0.04 × 10²¹ V/m² where it is small.", "Where the asymmetry is near 1, Vzz's sign and axis say little."]}, "run_times": {"this_property": ["r²SCAN single point with electric field gradients (12 atoms, 540 k-points): 12 s on 16 vCPUs (AMD EPYC).", "r²SCAN single point with electric field gradients (12 atoms, 243 k-points): 42 s on 4 vCPUs (AMD EPYC).", "Together these used 6.0 vCPU-minutes."]}}